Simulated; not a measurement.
{"film": "Ru", "face": "Ru(0001)", "precursor": "Ru(chd)(CO)3", "co_reactants": ["CH3CH2I", "H2"], "abbreviations": {"chd": "1,3-cyclohexadiene, C6H8", "C6H6": "benzene, C6H6"}, "about": "A calculated cycle of thermal atomic layer deposition (ALD), in growth on one face of the film itself, so it says nothing of nucleation on another material. Its values are calculated, and use a measurement only where they say so. The precursor and the process may never have been tried, and volatility wasn't calculated. * marks an adsorbed species, (g) a gas and (s) a solid. Formulas show which atoms are joined, and no multiple bonds.", "caveat": "In rev-vdW-DF2's tests of this slab with Cl, CO and an adatom, a finer k-mesh than the energies' moved an energy of adsorption by up to 0.01 eV (0.5%), a wider cell (where the site was the same) by 0.01 eV (0.6%), and more held layers by 0.07 eV (3.3%), where the percentages are of those energies' mean size.", "series": ["Thermal ALD on Ru(0001) with CH3CH2I and then H2, in which the metal's precursor changes", "Thermal ALD on Ru(0001) from Ru(chd)(CO)3, in which the co-reactant changes", "Thermal ALD from Ru(chd)(CO)3 and CH3CH2I and then H2, in which the film or its face changes"], "method": {"slab": "The slab was cut from the crystal at rev-vdW-DF2's lattice (a = 2.711, c = 4.276 Å), and is 6.4 Å thick, with its lowest 50% of atoms held.", "dft": "Plane-wave PAW DFT in our DFT code. Each adsorbed fragment and each step was calculated alone on a slab about 11 to 14 Å wide. Learned potentials proposed poses and paths, and rev-vdW-DF2 gave the structures and the adsorbates' harmonic vibrations. r²SCAN+rVV10, optB88-vdW and RPBE are single points on those. optB88-vdW is close kin to rev-vdW-DF2, so their agreement shows little. RPBE has no dispersion, and can leave a molecule unbound on those structures, which acts as a false barrier to its landing, so its kinetics means little for bulky precursors.", "network": "The steps were listed by rule: the loss of each ligand, the scissions of small fragments, chosen transfers of H and of ligands, and the ways to volatile products. A step outside that list may be faster. A metal complex or silane that any of our cycles doses is taken only in the pose in which it lands, even where a step makes it on the face. Some have a form that is lower by 0.2 to about 2 eV, so such a step can be far too slow. A larger ligand breaks down only by the one or two routes that a rough search with the learned potential PET-MAD found easiest, and takes H in one order. That choice matters: for one Ru precursor, adding other cycles' carbon fragments cut the growth 7 to 600 times, and the precursor's own deposition thousands of times.", "rates": "Harmonic transition-state theory, on the adsorbates' own modes less a saddle's lowest, with those under 50 cm⁻¹ raised to that, and ideal gases with their full entropy. There's no tunnelling, and equivalent paths count once. Diffusion and a molecule's landing in its adsorbed state are assumed to have no barrier. An atom joins or leaves a solid, with no barrier, as a bare adatom. On a flat face a lone one usually lies well above the solid, so the last ligand may leave more easily at a real step or island. A metal atom can also do so with one of the face's O, as at a kink, and in a further run with one halogen. Either can give etching, which may or may not be real. Where DFT's layers of a compound film's own elements, or of Al or Zn, gather into islands, atoms also pass straight between those and the solids, which can speed etching as well as growth, though a step's values are a lone adatom's. Other atoms first have to leave theirs.", "simulation": "Our own mean-field rate equations, with 15 sites a nm² and nothing fitted to measurements, ran from the clean face for up to 100 cycles. Residues can go on building up for thousands, so even a growth that isn't marked as still changing may later fall, or stop. By-products never return, one with a metal, Si or B but no C or H leaves no faster than its vapour pressure in that functional allows (where it isn't also a reactant, and the calculated solids and 100 Pa of O2 can make it up; RPBE's is often many powers of ten above the others', and can give false etching), and the face keeps its structure. In a cycle, residues stay on top and block the face, and a solid that their chemical potentials favour is only noted. The precursor was also run by itself, on the steps that all its cycles on this face share, and once more with its metal's carbides, nitrides, oxides and phosphides free to grow and one atomic layer of the film within reach. Any carbon of its own can also become graphite, with no barrier, in a third such run, and in no other. In those three its own O, and its N except on a nitride, are crowded as its other fragments are. No other solid has a surface of its own, so the model can miss the growth of an oxide that ends a real window. The cycles ended sooner only where they repeated exactly, or were very slow to integrate. Any others are marked as still changing if their deposit varied by over 5% plus 0.005 atoms a nm² in the last 30, unless they swing. A swing's mean can depend on the time steps. Bare foreign adatoms that are under 1e-20 a site name no solid, unless the face also holds islands of them, or bare carbon chains.", "crowding": "A fragment's binding weakens as in DFT's layers of it, or of one with the same two or more atoms other than H, and steeply beyond the densest, which a small cell can make too sharp for a large ligand. Any other, and NH3, is raised by the layer's spreading pressure times its van der Waals footprint, and if it's volatile by at most its binding. Any attraction in DFT's layers is left out, unless single atoms gather into islands. A gas with a calculated vapour pressure counts as volatile above 1e-4 Pa, a sharp switch that can itself start or stop the growth. Only this cycle's own layers lend their curves, so another cycle on this face may crowd the same fragment differently. A molecule that may lie on top of the layer takes almost no room, so one that evaporates slowly can pile up past a layer. A metal complex's saddle is raised as its reactants are, and any other by the mean of its two sides. There are no hydrogen bonds between unlike species, so NH3 and H2O are hindered too much. In 5678 of our rev-vdW-DF2 calculations of a fragment or a saddle in a layer of another, made after this rule was chosen, the mean rise was 0.52 eV, and 0.80 eV by this rule, whose mean error was 0.50 eV (77% of the rises' mean size). 40% of those layers were of O, CO, Cl or F, and 75% on pure metals. A full layer can jam, since a step's products need their whole size in it, which can give a false lack of growth. Growth can be very sensitive to those sizes: making one residue 7% smaller cut one cycle's a hundredfold, and giving fragments that differ only in H their own sizes, in place of one, moved some onsets by over 200 K, in several functionals alike. The model also assumes that H crowds only H, that bare metal atoms crowd only each other, that a co-reactant's own O, N, halogen, Si, B, Al or Zn species crowd only each other (but for O beside a halide or oxide precursor), and that all the rest crowd each other. In DFT's layers those groups do crowd each other. The assumption stands in for a real layer's defects and for reactions on top of it, so the groups' amounts can add up to more than a real face holds. One further run has a single group. Where a layer was calculated in two cells, and its lone fragment binds more strongly in the wider one than in the narrower, that gain is left out, as is any smaller repulsion."}, "checks_against_measurements": ["This model missed our pass mark against published processes (70% of each outcome right, and temperatures within 50 K, better than guessing their median and 75% in order). So did an earlier version, whose cases guided its changes. It ran at its own doses, on flat faces, and is fitted to no case, but wasn't built blind to any. Growth counted, self-limited or not, at any temperature that the paper tried, unless one foreign solid stayed favoured. The figures are rev-vdW-DF2's. Its new cases are too few for a pass. Of 6 processes that grew the metal, it grew it in 3, but all of those are just old cases with one more dose. In 6 that grew an oxide or a nitride, it grew no metal, but nothing else either. For 7 precursors, its temperatures of decomposition were a mean 219 K from the published ones (42% of the absolute temperature; +162 K with its sign), or 120 K (23%; +40 K) if their carbon can become graphite, against 85 K for guessing their median. Many of the published ones are only upper bounds, and one is disputed. On the old cases, which are no test of the changes, it grew the metal in 19 of the 24 that did (RPBE in 4, and rev-vdW-DF2 in 2 if every adsorbate crowds every other), and wrongly in 3 of the 11 that didn't. It was off by 78 K (16%; +58 K) in 18 lowest reported temperatures of growth, against 47 K for guessing, and by 267 K (50%; +255 K) in 8 of decomposition, or 126 K (24%; +37 K) with graphite, against 86 K. Temperatures outside 50 to 650 °C count as those ends, and without graphite 9 of the 15 precursors didn't decompose below 650 °C. Most of the processes that grew the metal burn the ligands of Ru, Rh or Ir, and none confirms the model's growth from a chloride, or of a silicide or an aluminide.", "Against the tabulated enthalpies of 26 whole reactions of 12 precursors (halides, carbonyls and RuO₄), for each molecule of precursor, the mean absolute error was 1.57 eV (47% of the mean size) in rev-vdW-DF2, 1.59 (47%) in r²SCAN+rVV10, 1.94 (57%) in optB88-vdW and 1.76 (52%) in RPBE. Every one was too far uphill in every method, so the methods' spread doesn't show this error. VASP repeated three of them in all but RPBE, and was a further 0.05 to 0.36 eV uphill (2% to 13% of the error). In rev-vdW-DF2, 93 differences between them of over 0.3 eV (5.1 on average) were 15% off, and 95% had the right sign. So rev-vdW-DF2 missed our pass mark (0.5 eV and 15%). For 3 that burn two precursors' ligands, the mean absolute error was 5.53 eV (8.9% of the mean size) in rev-vdW-DF2, 4.46 (7.1%) in r²SCAN+rVV10, 5.67 (9.1%) in optB88-vdW and 4.88 (7.8%) in RPBE. So rev-vdW-DF2 missed our pass mark (the same).", "Against 15 barriers of small molecules on Ru, Rh, Ir and NiAl, derived from measurements (three are those of functionals that match molecular beams, one of them RPBE), the mean absolute error was 0.41 eV (46% of the mean size) in rev-vdW-DF2, 0.50 (55%) in r²SCAN+rVV10, 0.35 (39%) in optB88-vdW and 0.16 (18%) in RPBE. On average rev-vdW-DF2 put the 7 from the gas 0.56 eV (77%) too low, the 5 splittings on the surface 0.29 eV (31%) too low and the 3 recombinations 0.28 eV (22%) too high. In rev-vdW-DF2, 29 differences between them of over 0.2 eV (0.87 on average) were 58% off, and 86% had the right sign. So rev-vdW-DF2 missed our pass mark (0.2 eV and 25%, with differences under 50% off and 85% right in sign). RPBE met it. Trends between faces are barely tested. No measured case had a halogen, a precursor or a large ligand, or was on Mo or a silicide.", "Against 9 binding energies of H, O and small molecules on Ru, Rh and Ir, derived from measurements, the mean absolute error was 0.33 eV (29% of the mean size) in rev-vdW-DF2, 0.49 (43%) in r²SCAN+rVV10, 0.33 (29%) in optB88-vdW and 0.29 (25%) in RPBE. In rev-vdW-DF2, all of them were too strong. RPBE's error is mostly that of NH₃ and two alkanes, which it binds too weakly or not at all. So rev-vdW-DF2 missed our pass mark (0.2 eV and 25%, with differences under 50% off and 85% right in sign). Trends between faces are barely tested. No measured case had a halogen, a precursor or a large ligand, or was on Mo or a compound."], "this_network": {"fragments": 80, "steps": {"with a saddle": 98, "with no saddle on their lowest proposed path": 2, "with an estimated top": 6, "dropped, since a fragment of theirs falls apart by itself": 2}, "layers": 12}, "how_steps_are_given": "All are for the bare face, and count from reactants that lie apart, so crowding changes them. A rate is the constant times each reactant's coverage, and a landing's is for one site at its dose's pressure. The lists of fastest steps rank only scissions, chosen transfers and desorption, and not additions or most other reverse steps, which may be faster.", "cycle": {"simulation": "rev-vdW-DF2's at 100 °C", "outcome": "unlimited growth, with solid C favoured", "its last cycle's balance for each Ru atom, to two figures, without traces but with side reactions, which an endless supply of gas can make huge": "Ru(chd)(CO)3(g) → Ru(s) + C6H6(g) + 3 CO(g) + H2(g)", "doubt": "On a real face they may stay, or react in another way.", "route": "One closed route along that cycle's net flows, for one unit of Ru. Others run beside it, so its net reaction needn't be the balance. On balance this route takes up no CH3CH2I and H2.", "net": {"reaction": "Ru(chd)(CO)3(g) → Ru(s) + C6H6(g) + 3 CO(g) + H2(g)", "electronic energy, and free energy at 200, 300 and 400 °C with each gas at 1 bar, in eV": {"rev-vdW-DF2": [2.6, -0.44, -0.99, -1.54], "r²SCAN+rVV10": [2.89, -0.15, -0.7, -1.25], "optB88-vdW": [2.48, -0.57, -1.12, -1.66], "RPBE": [2.16, -0.88, -1.43, -1.98]}, "by_other_methods": {"about": "Enthalpy at 298 K, partly from measurement. The gases and the solid's free atoms are in each method, in Gaussians, with rev-vdW-DF2's vibrations. It has no spin–orbit coupling, whose lowering of a heavy atom would put deposition further downhill. No rate or simulation uses it. Against the tabulated enthalpies of 12 reductions of gaseous halides and oxides by H₂, the mean absolute error was 0.46 eV (20% of the mean size) in ωB97M-V, 0.55 (23%) in ωB97M(2) and 0.35 (15%) in CCSD(T). So ωB97M-V missed our pass mark (0.5 eV and 15%). On the 26 reactions by which the slabs' methods were checked, the mean absolute error was 0.72 eV (21% of the mean size) in ωB97M-V, 0.85 (25%) in ωB97M(2) and 0.32 (9.4%) in CCSD(T). On the 3 that burn ligands, the mean absolute error was 1.68 eV (2.7% of the mean size) in ωB97M-V, 1.68 (2.7%) in ωB97M(2) and 0.32 (2.1%) in CCSD(T) (on the 1 that gave a value). No scored case had Rh or Ir.", "enthalpy_at_25_°C_eV": {"CCSD(T)": 1.58, "ωB97M-V": 1.03, "ωB97M(2)": 2.01}}}, "doses": [{"dose": "Ru(chd)(CO)3", "sum": "Ru(chd)(CO)3(g) → Ru(s) + C6H6(g) + 3 CO(g) + H2(g)", "steps": [{"step": "Ru(chd)(CO)3(g) → Ru(chd)(CO)3*", "rev-vdW-DF2": [-3.74, 0.0, 3.7, 3.7, 3.6], "r²SCAN+rVV10": [-4.39, 0.0, 3.7, 3.7, 3.6], "optB88-vdW": [-3.45, 0.0, 3.7, 3.7, 3.6], "RPBE": [-1.2, 0.0, 3.7, 3.7, 3.6]}, {"step": "Ru(chd)(CO)3* → Ru(cyclo[CH2CHCHCHCHCH])(CO)3* + H*", "rev-vdW-DF2": [-0.33, 0.54, 10.2, 10.9, 11.4], "r²SCAN+rVV10": [-0.39, 0.52, 10.5, 11.1, 11.6], "optB88-vdW": [-0.27, 0.59, 9.7, 10.5, 11.0], "RPBE": [0.07, 0.92, 6.2, 7.6, 8.6], "bonds_at_the_saddle": "C–H 1.42 Å", "log10_prefactor": 15.7}, {"step": "Ru(cyclo[CH2CHCHCHCHCH])(CO)3* → Ru(CO)3* + cyclo[CH2CHCHCHCHCH]*", "rev-vdW-DF2": [-1.02, 0.12, 12.1, 12.3, 12.5], "r²SCAN+rVV10": [-1.06, 0.16, 11.7, 12.0, 12.2], "optB88-vdW": [-1.04, 0.0, 13.0, 13.1, 13.1], "RPBE": [-1.02, 0.01, 13.0, 13.1, 13.1], "bonds_at_the_saddle": "Ru–C 2.49 Å", "log10_prefactor": 13.4}, {"step": "cyclo[CH2CHCHCHCHCH]* → C6H6* + H*", "rev-vdW-DF2": [-0.62, 0.47, 9.4, 10.1, 10.6], "r²SCAN+rVV10": [-0.7, 0.51, 9.0, 9.8, 10.3], "optB88-vdW": [-0.53, 0.53, 8.7, 9.5, 10.1], "RPBE": [-0.48, 0.55, 8.5, 9.4, 10.0], "bonds_at_the_saddle": "C–H 1.60 Å", "log10_prefactor": 14.2}, {"step": "C6H6* → C6H6(g)", "rev-vdW-DF2": [2.45, 2.45, -9.6, -5.1, -1.9], "r²SCAN+rVV10": [2.83, 2.83, -13.7, -8.5, -4.8], "optB88-vdW": [2.2, 2.2, -7.0, -2.9, -0.1], "RPBE": [0.64, 0.64, 9.6, 10.8, 11.6], "log10_prefactor": 16.4}, {"step": "Ru(CO)3* → Ru(CO)2* + CO*", "note": "Its top isn't a converged saddle, but is held where a learned potential's was.", "rev-vdW-DF2": [-0.11, 0.21, 11.0, 11.3, 11.6], "r²SCAN+rVV10": [-0.18, 0.24, 10.7, 11.1, 11.4], "optB88-vdW": [-0.08, 0.23, 10.8, 11.2, 11.5], "RPBE": [-0.05, 0.26, 10.4, 10.9, 11.2], "log10_prefactor": 13.2}, {"step": "Ru(CO)2* → Ru(CO)* + CO*", "rev-vdW-DF2": [0.18, 0.41, 9.1, 9.9, 10.5], "r²SCAN+rVV10": [0.25, 0.51, 8.0, 9.0, 9.7], "optB88-vdW": [0.07, 0.33, 10.0, 10.6, 11.1], "RPBE": [-0.23, 0.13, 12.1, 12.4, 12.6], "bonds_at_the_saddle": "Ru–O 3.27 Å", "log10_prefactor": 13.5}, {"step": "Ru(CO)* → Ru* + CO*", "rev-vdW-DF2": [-0.19, 0.27, 10.0, 10.5, 10.9], "r²SCAN+rVV10": [-0.21, 0.27, 9.9, 10.5, 10.8], "optB88-vdW": [-0.22, 0.26, 10.1, 10.5, 10.9], "RPBE": [-0.22, 0.31, 9.6, 10.2, 10.6], "bonds_at_the_saddle": "Ru–C 2.84 Å", "log10_prefactor": 12.9}, {"step": "CO* → CO(g)", "times": "3", "rev-vdW-DF2": [2.03, 2.03, -5.3, -1.7, 0.8], "r²SCAN+rVV10": [2.22, 2.22, -7.3, -3.4, -0.6], "optB88-vdW": [1.99, 1.99, -4.8, -1.3, 1.1], "RPBE": [1.65, 1.65, -1.2, 1.7, 3.7], "log10_prefactor": 16.2}, {"step": "2 H* → H2*, with no saddle by assumption", "note": "Many starts of H2* fell apart as they relaxed on the learned potential PET-MAD, so the simulation lets it split and rejoin with no saddle, beside any path that has one. DFT didn't test that.", "reaction_energy_eV": {"rev-vdW-DF2": 0.71, "r²SCAN+rVV10": 0.77, "optB88-vdW": 0.67, "RPBE": 0.66}}, {"step": "H2* → H2(g)", "rev-vdW-DF2": [0.52, 0.52, 9.1, 9.9, 10.5], "r²SCAN+rVV10": [0.69, 0.69, 7.3, 8.5, 9.3], "optB88-vdW": [0.44, 0.44, 9.9, 10.6, 11.1], "RPBE": [0.28, 0.28, 11.6, 12.0, 12.3], "log10_prefactor": 14.5}, {"step": "Ru* → Ru(s)", "reaction_energy_eV": {"rev-vdW-DF2": -1.34, "r²SCAN+rVV10": -1.37, "optB88-vdW": -1.26, "RPBE": -1.24}}]}]}, "competing_reactions": {"fastest_steps_of_each_reactant_and_ligand": {"Ru(chd)(CO)3*": [{"step": "Ru(chd)(CO)3* → Ru(chd)(CO)2* + CO*", "rev-vdW-DF2": [-0.52, 0.2, 11.0, 11.4, 11.7], "r²SCAN+rVV10": [-0.49, 0.23, 10.7, 11.2, 11.5], "optB88-vdW": [-0.64, 0.11, 12.0, 12.2, 12.4], "RPBE": [-0.77, 0.14, 11.6, 11.9, 12.1], "bonds_at_the_saddle": "Ru–C 2.72 Å", "log10_prefactor": 13.2}, {"step": "Ru(chd)(CO)3* → Ru(cyclo[CH2CHCHCHCHCH])(CO)3* + H*", "values": "as above"}, {"step": "Ru(chd)(CO)3* → Ru(CO)3* + chd*", "note": "Its top isn't a converged saddle, but is held where a learned potential's was.", "rev-vdW-DF2": [-0.57, 1.55, -2.1, 0.7, 2.6], "r²SCAN+rVV10": [-0.62, 1.54, -2.0, 0.8, 2.7], "optB88-vdW": [-0.6, 1.49, -1.4, 1.2, 3.1], "RPBE": [-0.31, 1.98, -6.7, -3.1, -0.6], "log10_prefactor": 14.3}, {"step": "Ru(chd)(CO)3* → Ru(chd)(CO)3(g)", "rev-vdW-DF2": [3.74, 3.74, -19.1, -12.2, -7.3], "r²SCAN+rVV10": [4.39, 4.39, -26.0, -17.9, -12.2], "optB88-vdW": [3.45, 3.45, -16.0, -9.6, -5.2], "RPBE": [1.2, 1.2, 8.0, 10.2, 11.7], "log10_prefactor": 20.7}], "CH3CH2I*": [{"step": "CH3CH2I* → C2H5* + I*", "note": "In DFT further bonds parted beyond its top.", "rev-vdW-DF2": [-1.63, 0.1, 12.6, 12.7, 12.8], "r²SCAN+rVV10": [-1.84, 0.13, 12.3, 12.5, 12.6], "optB88-vdW": [-1.51, 0.11, 12.5, 12.7, 12.7], "RPBE": [-1.32, 0.16, 12.0, 12.2, 12.4], "bonds_at_the_saddle": "C–I 2.59 Å", "log10_prefactor": 13.6}, {"step": "CH3CH2I* → C2H4* + H* + I*", "note": "In DFT further bonds parted beyond its top. No minimum was found for CH2CH2I*, whose pieces stand for it.", "rev-vdW-DF2": [-2.09, 0.1, 12.6, 12.7, 12.8], "r²SCAN+rVV10": [-2.39, 0.13, 12.3, 12.5, 12.6], "optB88-vdW": [-1.86, 0.11, 12.5, 12.6, 12.7], "RPBE": [-1.54, 0.17, 12.0, 12.2, 12.3], "bonds_at_the_saddle": "C–H 1.17 Å", "log10_prefactor": 13.6}, {"step": "CH3CH2I* → CH3CH2I(g)", "rev-vdW-DF2": [1.43, 1.43, 1.5, 4.0, 5.7], "r²SCAN+rVV10": [1.64, 1.64, -0.8, 2.1, 4.1], "optB88-vdW": [1.4, 1.4, 1.8, 4.3, 6.0], "RPBE": [0.44, 0.44, 12.0, 12.7, 13.1], "log10_prefactor": 16.6}], "H2*": [{"step": "H2* → 2 H*", "rev-vdW-DF2": [-0.71, 0.04, 13.0, 13.1, 13.1], "r²SCAN+rVV10": [-0.77, 0.02, 13.0, 13.1, 13.1], "optB88-vdW": [-0.67, 0.05, 13.0, 13.1, 13.1], "RPBE": [-0.66, 0.04, 13.0, 13.1, 13.1], "bonds_at_the_saddle": "H–H 1.18 Å", "log10_prefactor": 13.4}, {"step": "H2* → H2(g)", "values": "as above"}], "chd*": [{"step": "chd* → cyclo[CH2CHCHCHCHCH]* + H*", "rev-vdW-DF2": [-0.78, 0.02, 13.0, 13.1, 13.1], "r²SCAN+rVV10": [-0.83, 0.02, 13.0, 13.1, 13.1], "optB88-vdW": [-0.72, 0.09, 13.0, 13.1, 13.1], "RPBE": [-0.64, 0.1, 12.9, 12.9, 13.0], "bonds_at_the_saddle": "C–H 1.39 Å", "log10_prefactor": 13.2}, {"step": "chd* → chd(g)", "rev-vdW-DF2": [2.48, 2.48, -8.4, -3.8, -0.6], "r²SCAN+rVV10": [2.89, 2.89, -12.8, -7.4, -3.7], "optB88-vdW": [2.29, 2.29, -6.4, -2.1, 0.8], "RPBE": [0.72, 0.72, 10.3, 11.7, 12.6], "log10_prefactor": 18.0}], "CO*": [{"step": "CO* → CO(g)", "values": "as above"}, {"step": "CO* → C* + O*", "rev-vdW-DF2": [-0.25, 2.03, -8.7, -5.1, -2.5], "r²SCAN+rVV10": [-0.44, 2.07, -9.1, -5.4, -2.8], "optB88-vdW": [-0.18, 2.13, -9.8, -5.9, -3.2], "RPBE": [0.21, 2.42, -12.9, -8.5, -5.4], "bonds_at_the_saddle": "C–O 1.77 Å", "log10_prefactor": 12.8}]}, "the_precursor_alone": {"gases_given_off_less_taken_up_per_nm2": {"CO(g)": 370000, "H2(g)": 120000, "Ru(chd)(CO)3(g)": -120000, "C6H6(g)": 120000, "chd(g)": 2.4}, "left_on_each_nm2": {"CCHC*": 0.75, "C2*": 0.13}, "one_of_its_routes": "Ru(chd)(CO)3(g) → Ru(s) + C6H6(g) + 3 CO(g) + H2(g)", "steps": [{"step": "Ru(chd)(CO)3(g) → Ru(chd)(CO)3*", "values": "as above"}, {"step": "Ru(chd)(CO)3* → Ru(cyclo[CH2CHCHCHCHCH])(CO)3* + H*", "values": "as above"}, {"step": "Ru(cyclo[CH2CHCHCHCHCH])(CO)3* → Ru(CO)3* + cyclo[CH2CHCHCHCHCH]*", "values": "as above"}, {"step": "cyclo[CH2CHCHCHCHCH]* → C6H6* + H*", "values": "as above"}, {"step": "C6H6* → C6H6(g)", "values": "as above"}, {"step": "Ru(CO)3* → Ru(CO)2* + CO*", "values": "as above"}, {"step": "Ru(CO)2* → Ru(CO)* + CO*", "values": "as above"}, {"step": "Ru(CO)* → Ru* + CO*", "values": "as above"}, {"step": "CO* → CO(g)", "times": "3", "values": "as above"}, {"step": "2 H* → H2*", "rev-vdW-DF2": [0.71, 0.75, 5.9, 7.5, 8.5], "r²SCAN+rVV10": [0.77, 0.79, 5.4, 7.0, 8.2], "optB88-vdW": [0.67, 0.72, 6.4, 7.9, 8.9], "RPBE": [0.66, 0.7, 6.5, 7.9, 9.0], "bonds_at_the_saddle": "H–H 1.18 Å", "log10_prefactor": 14.1}, {"step": "H2* → H2(g)", "values": "as above"}, {"step": "Ru* → Ru(s)", "values": "as above"}]}, "by_thermodynamics": {"Ru(chd)(CO)3": {"reaction": "Ru(chd)(CO)3(g) → Ru(s) + 11/2 C(s) + 3/2 CO2(g) + 2 CH4(g)", "electronic energy, and free energy at 200, 300 and 400 °C with each gas at 1 bar, in eV": {"rev-vdW-DF2": [-3.62, -4.99, -5.26, -5.51], "r²SCAN+rVV10": [-3.72, -5.1, -5.36, -5.61], "optB88-vdW": [-3.59, -4.96, -5.23, -5.48], "RPBE": [-2.92, -4.29, -4.55, -4.81]}}, "CH3CH2I": {"reaction": "CH3CH2I(g) → C(s) + CH4(g) + HI(g)", "electronic energy, and free energy at 200, 300 and 400 °C with each gas at 1 bar, in eV": {"rev-vdW-DF2": [-0.24, -0.93, -1.03, -1.14], "r²SCAN+rVV10": [-0.23, -0.91, -1.02, -1.12], "optB88-vdW": [-0.24, -0.92, -1.03, -1.14], "RPBE": [-0.18, -0.86, -0.97, -1.08]}}, "H2": "none"}, "decomposition_in_the_gas": {"method": "Single points in Gaussian bases in our DFT code, on PBE0-D3(BJ) structures, for the single steps that a search with the learned potential OrbMol-v2 found likeliest. Saddles have transition-state theory's rates, and bonds that break without one a ceiling, from rejoining at every collision. Surfaces, chains and routes of several steps aren't counted, and can be far faster. Against 5 measured rates of silanes' and aluminium alkyls' eliminations at high pressure, the rates were off by a mean factor of 18.1 in ωB97M-V, 19.8 in PBE0-D3(BJ) and 86.0 in r²SCAN-D4. So ωB97M-V missed our pass mark (tenfold, with differences under 50% off and 85% right in sign). No transition metal's rate was checked, nor the slowing at low pressure. These rates aren't in the simulation.", "Ru(chd)(CO)3": {"fastest_at_400_°C": "Ru(chd)(CO)3 → Ru(chd)(CO)2 + CO", "doubts": ["A cyclic diene can pass its hydrogens to the metal and on to another ligand, or lose them as H2, in several steps, which the total lacks."], "log10 of a ceiling on the calculated channels' forward rate per second at 200, 300 and 400 °C": {"ωB97M-V": [0.9, 4.0, 5.7], "PBE0-D3(BJ)": [-1.1, 2.3, 4.6], "r²SCAN-D4": [-1.6, 1.9, 4.3], "ωB97M(2)": [-0.6, 2.7, 4.9], "CCSD(T)": [0.6, 3.7, 5.6]}}, "CH3CH2I": {"fastest_at_400_°C": "CH3CH2I → C2H5 + I", "log10 of a ceiling on the calculated channels' forward rate per second at 200, 300 and 400 °C": {"ωB97M-V": [-9.1, -5.1, -2.4], "PBE0-D3(BJ)": [-9.4, -5.3, -2.5], "r²SCAN-D4": [-8.0, -4.2, -1.5], "ωB97M(2)": [-10.2, -6.0, -3.1], "CCSD(T)": [-10.0, -5.8, -3.0]}}, "H2": {"fastest_at_400_°C": "H2 → 2 H", "log10 of a ceiling on the calculated channels' forward rate per second at 200, 300 and 400 °C": {"ωB97M-V": [-39.8, -31.6, -25.8], "PBE0-D3(BJ)": [-38.0, -30.1, -24.5], "r²SCAN-D4": [-39.4, -31.3, -25.6], "ωB97M(2)": [-39.8, -31.6, -25.8], "CCSD(T)": [-40.2, -31.9, -26.1]}}}}, "one_simulated_cycle": {"about": "Only the largest amounts are given.", "doses": [{"dose": "Ru(chd)(CO)3", "gases_given_off_less_taken_up": {"CO(g)": 2.4, "H2(g)": 0.82, "Ru(chd)(CO)3(g)": -0.79, "C6H6(g)": 0.79}, "left_after_its_purge": {"CO*": 11, "I*": 6.9, "H*": 3.6, "CH*": 0.41}}, {"dose": "CH3CH2I", "gases_given_off_less_taken_up": {"H2(g)": 0.37}, "left_after_its_purge": {"CO*": 11, "I*": 6.9, "H*": 2.9, "CH*": 0.41}}, {"dose": "H2", "gases_given_off_less_taken_up": {"H2(g)": -0.41}, "left_after_its_purge": {"CO*": 11, "I*": 6.9, "H*": 3.7, "CH*": 0.41}}]}, "simulated_window_up_to_400_°C": {"rev-vdW-DF2": "none", "r²SCAN+rVV10": "none", "optB88-vdW": "none", "RPBE": "none", "agreement": "No functional has one.", "rev-vdW-DF2, if every adsorbate crowds every other": "none", "rev-vdW-DF2, if a metal atom can join or leave the film with one halogen, as at a kink": "none"}}